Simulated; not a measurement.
{"formula": "RbSbBrF3", "space_group": "P-1", "property": "surface energy and band edges", "of": {"face": "(0 1 0)", "termination": "F, with Rb at 0.91 Å beneath it as cut"}, "method": {"name": "r²SCAN on a slab, with HSE06 for the band edges that are marked so", "program": "dft", "known_error": "In our tests on ten faces, ionisation energies were on average 0.4 eV off in HSE06 and 0.8 in r²SCAN, and up to 1.1 and 1.7 too low (MgO), and seven faces' affinities 0.3 and 0.4 eV off on average, and up to 0.9 and 1.2; the surface energy is untested."}, "notes": ["The cut breaks 15.1 Rb–F (2.82 to 3.19 Å) and 5.0 Rb–Br (3.92 Å) bonds per nm², for the two new faces together.", "The slab is bare and stoichiometric. A learned potential (PET-OMat) chose its cut and starting positions, from which r²SCAN relaxed it, with its middle held. A reconstruction may have been missed.", "The values leave out spin–orbit coupling.", "The remaining notes are on the crystal's structure and ground state.", "The gap of a halide in r²SCAN is typically 25 to 35% too narrow, by our tests."], "caution": "Some of these results are doubtful; see the notes after them.", "values": {"surface_energy_J_per_m2": 0.18, "ionisation_energy_eV": 6.49, "electron_affinity_eV": 2.29, "ionisation_energy_hse06_eV": 6.93, "electron_affinity_hse06_eV": 2.16, "gap_at_face_eV": 4.19, "tensile_surface_stress_averaged_over_directions_N_per_m": 0.1, "outer_atoms_move_out_from_slab_middle_A": {"F": -0.1}}, "structure": {"cell": {"a": 4.494, "b": 7.7, "c": 8.97, "alpha": 110.45, "beta": 100.04, "gamma": 104.07}, "sites": [["Rb", "2i", 0.0148, 0.189, 0.3504], ["Sb", "2i", 0.314, 0.6608, 0.2078], ["Br", "2i", 0.437, 0.2675, 0.0714], ["F", "2i", 0.2209, 0.2584, 0.6988], ["F", "2i", 0.305, 0.6232, 0.415], ["F", "2i", 0.3962, 0.9446, 0.3189]], "relaxed_in": "r²SCAN", "starting_structure": "a measured one from the Crystallography Open Database", "slab": {"atoms": 36, "thickness_A": 20.4, "surface_cell": {"a": 4.49, "b": 8.97, "gamma": 80.0}}}, "ground_state": {"method": "r²SCAN", "program": "dft", "energy_above_hull_meV_per_atom": 0, "magnetic_order": "none"}, "notes_on_the_results": {"notes": ["Relaxing moves F atoms by up to 1.1 Å, so the values are of a face that has rearranged, and may no longer end as it was cut.", "Another cut of this face gives 0.15 J/m²."]}, "run_times": {"this_property": ["The learned potential PET-OMat, first guess at the structure, which DFT may not use (12 atoms): 15 s on 4 vCPUs (AMD EPYC).", "The learned potential PET-OMat, screening and relaxations of candidate slabs, 3 runs (at most 128 atoms): from 40 s (1 face) to 6.5 min (14 faces) on 16 vCPUs (AMD EPYC), summing to 8.3 min.", "r²SCAN relaxation in a fixed cell, 10 runs (cell with vacuum): from 8 s (24 atoms, 12 k-points, 6 steps) to 56 s (36 atoms, 6 k-points, 7 steps) on 16 vCPUs, summing to 3.5 min.", "r²SCAN single point, 11 runs (cell with vacuum): from 5 s (24 atoms, 15 k-points) to 37 s (60 atoms, 9 k-points) on 16 vCPUs, summing to 2.0 min.", "r²SCAN single point, 7 runs: from 9 s (12 atoms, 45 k-points) to 26 s (24 atoms, 6 k-points, cell with vacuum) on 4 vCPUs (Intel Xeon), summing to 2.0 min.", "r²SCAN single point with band energies, 5 runs (cell with vacuum): from 22 s to 79 s (both of those: 36 atoms, 15 k-points, bands at 35 k-points) on 16 vCPUs, summing to 3.9 min.", "r²SCAN single point with band energies, 2 runs (12 atoms, bands at 1 k-point): 7 s (24 k-points) and 10 s (40 k-points) on 4 vCPUs (Intel Xeon).", "HSE06 single point with band energies (12 atoms, 24 k-points, bands at 5 k-points): 9 s on 16 vCPUs (AMD EPYC).", "HSE06 single point, 5 runs (cell with vacuum): from 15 s (24 atoms, 6 k-points) to 74 s (36 atoms, 4 k-points) on 16 vCPUs, summing to 2.4 min.", "Together these used 5.6 vCPU-hours.", "These runs were for 5 cuts of its faces together."]}}